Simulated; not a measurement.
{"formula": "NbFeRhGa", "space_group": "F-43m", "property": "altermagnetism and spin splitting", "method": {"name": "r²SCAN", "program": "dft", "known_error": "Its classing of a given order agreed with a second analysis for all 137 antiferromagnets in our tests, so it is as sure as the calculated order and structure."}, "notes": ["The remaining notes are on the crystal's structure and ground state.", "r²SCAN puts the magnetic metals Cr, Fe and Co too low in energy beside many of their compounds, so one that has been made can seem unstable, most of all where that element is among its competing phases.", "r²SCAN can give a metal moments that are too large, or that the real one lacks, and can choose the wrong order."], "caution": "The crystal's structure or ground state is in some doubt; see the notes after the results.", "structure": {"cell": {"a": 6.106}, "sites": [["Nb", "4a", 0, 0, 0], ["Fe", "4c", 0.25, 0.25, 0.25], ["Rh", "4d", 0.75, 0.75, 0.75], ["Ga", "4b", 0.5, 0.5, 0.5]], "relaxed_in": "r²SCAN", "starting_structure": "a calculated one from the Open Quantum Materials Database"}, "values": {"is_altermagnet": false, "largest_spin_moment_within_a_sphere_μB": 2.21}, "ground_state": {"method": "r²SCAN", "program": "dft", "energy_above_hull_meV_per_atom": 71, "magnetic_order": "antiferromagnetic"}, "notes_on_the_results": {"notes": ["In the calculated order, spins are opposed in 2/3 of the Fe–Fe pairs at 4.32 Å and in none at 6.11 Å. The real crystal's pattern can be another.", "It isn't an altermagnet, since a translation takes one spin's atoms to the other's, which makes the two spins' bands the same at every k-point. None of the orders that were searched is one.", "The remaining notes are on the crystal's structure and ground state.", "In its magnetic order, a distortion strains the crystal by up to 1.1%, which is averaged out in the structure that is given."]}}